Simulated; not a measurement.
{"formula": "Sn2WO5", "space_group": "P2_1/c", "property": "pair of antisites", "of": {"defect": "Sn and W on each other's sites", "charge": 0}, "method": {"name": "r²SCAN+rVV10 supercell, relaxed in a fixed cell", "program": "dft", "known_error": "It wasn't checked against measurement; in seven tests a larger cell changed it by up to 0.34 eV, and may change it by more where the two atoms aren't neighbours or leave their sites."}, "notes": ["Two nearby atoms of unlike elements, from among Sn and W, were exchanged in a supercell of 128 atoms that repeats every 10.6 Å, and all atoms were relaxed in the fixed cell.", "Only the neutral defect was calculated, though in a crystal with a gap a charged one may cost less.", "An element's sites are numbered in the order in which the structure lists them.", "The values leave out spin–orbit coupling.", "The remaining notes are on the crystal's structure and ground state.", "The gap in r²SCAN+rVV10 is typically 20 to 30% too narrow, by our tests."], "structure": {"cell": {"a": 7.943, "b": 13.651, "c": 10.61, "beta": 114.41}, "sites": [["Sn", "4e", 0.059, 0.1501, 0.1083], ["Sn", "4e", 0.1931, 0.0982, 0.7984], ["Sn", "4e", 0.2601, 0.6476, 0.041], ["Sn", "4e", 0.4036, 0.6019, 0.7297], ["W", "4e", 0.2243, 0.168, 0.4626], ["W", "4e", 0.4317, 0.6736, 0.3954], ["O", "4e", 0.0161, 0.2157, 0.4862], ["O", "4e", 0.1479, 0.0587, 0.3755], ["O", "4e", 0.1756, 0.2372, 0.2921], ["O", "4e", 0.2212, 0.7193, 0.4167], ["O", "4e", 0.3082, 0.1134, 0.6507], ["O", "4e", 0.3119, 0.1809, 0.0617], ["O", "4e", 0.3516, 0.5633, 0.3046], ["O", "4e", 0.3741, 0.7419, 0.2206], ["O", "4e", 0.4825, 0.119, 0.9201], ["O", "4e", 0.4856, 0.1773, 0.5161]], "relaxed_in": "r²SCAN+rVV10", "starting_structure": "a calculated one from the Materials Project"}, "values": {"energy_to_exchange_two_nearby_atoms_eV": 1.95}, "ground_state": {"method": "r²SCAN+rVV10", "program": "dft", "energy_above_hull_meV_per_atom": 29, "magnetic_order": "none"}, "notes_on_the_results": {"notes": ["The cheapest pair is Sn1–W1 (3.44 Å), whose exchange takes 1.95 eV.", "The mean distance to the atoms that were nearest to each site goes from 2.24 to 1.92 Å with W on Sn1's site (4 O, which end at 1.77 to 2.02 Å) and from 1.87 to 2.56 Å with Sn on W1's site (4 O, which end at 2.12 to 3.56 Å). The distances that shorten by 0.4 Å or more, to under 3.6 Å, are 1 O–W from 2.91 to 1.72 Å, 1 O–W from 3.72 to 3.24 Å, 1 O–Sn from 3.73 to 3.32 Å, 1 O–Sn from 5.50 to 3.57 Å, 1 O–O from 3.94 to 2.70 Å, 1 O–O from 4.38 to 2.76 Å and 1 more, which may include new bonds. Besides, 1 W, 1 Sn and 1 O move by 0.6 to 2.8 Å.", "The crystal's gap in r²SCAN+rVV10 is 2.21 eV, and the swap leaves no level deep in it, and no free electrons or holes. Its filled levels lie up to about 0.2 eV above the valence band.", "A learned potential (PET-OMat) finds the crystal itself ready to distort, which may be its own error, so DFT started from the undistorted crystal. Other minima weren't looked for, and one may be lower. Also relaxed: Sn3–W2 (3.45 Å), 1.52 eV higher; Sn3–W1 (4.38 Å), 1.70 eV higher; Sn1–W2 (4.07 Å), 1.81 eV higher; Sn2–W2 (3.53 Å), 1.90 eV higher; Sn1–W2 (3.89 Å), 2.14 eV higher; Sn2–W1 (3.59 Å), 2.19 eV higher; Sn3–W1 (4.12 Å), 2.23 eV higher; Sn2–W1 (3.79 Å), 2.44 eV higher; Sn4–W2 (3.77 Å), 2.53 eV higher; Sn3–W1 (3.84 Å), 2.62 eV higher; Sn4–W2 (3.49 Å), 2.68 eV higher; Sn1–W1 (3.46 Å), 2.71 eV higher; and 1 more."]}, "run_times": {"this_property": ["The learned potential PET-OMat, relaxations of a supercell with an antisite pair (128 atoms, 14 defect positions): 2.5 min on 16 vCPUs (Intel Xeon).", "r²SCAN+rVV10 relaxation in a fixed cell, 23 runs (128 atoms, 4 k-points): from 2.5 min (10 steps) to 7.7 min (spin-polarised, 15 steps) on 16 vCPUs, summing to 1.7 h.", "r²SCAN+rVV10 single point, 24 runs: from 34 s (64 atoms, 24 k-points) to 3.4 min (128 atoms, 4 k-points, spin-polarised) on 16 vCPUs (AMD EPYC), summing to 43 min.", "Together these used 40 vCPU-hours.", "Its runs, timed or not, include those on the perfect crystal."]}}